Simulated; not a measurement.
{"formula": "CaCu(AsO4)(OH)", "space_group": "P2_12_12_1", "property": "lattice thermal conductivity", "of": {"temperature_K": 300}, "method": {"name": "the phonons' Boltzmann equation with three-phonon, four-phonon and isotope scattering but none by spins, and wave-like tunnelling between branches, on forces from r²SCAN", "program": "The DFT code, phono3py 4.13 and FourPhonon 1.3, with our own scripts for the force constants", "known_error": "In our test of r²SCAN near 300 K on 44 crystals that are bonded in three dimensions, it lay typically 13% above single crystals' measured values and 50% above polycrystals', and one in ten was off by a factor of 2. None of those was a metal or a magnet, or held hydrogen."}, "notes": ["The conductivity is a mean over directions, for the perfect lattice as it is at 0 K, whether or not that survives to this temperature.", "The force constants were fitted to the forces in 36 randomly displaced supercells, with Born charges found by perturbation theory with PBEsol+U, on the crystal as relaxed in that, with a U of 7 eV on Cu.", "The strongest bonds set the cubic forces' share, which says little of a loosely held atom.", "The carriers' medians are weighted by the heat that each mode carries, and that of the free path needn't be the product of the other two. These medians follow whichever modes still carry the heat, so more scattering can raise them.", "Branches are counted from the lowest at each wavevector.", "The phonons' mesh has 175 wavevectors, and a listed mode's share of the heat is that of all its equivalent wavevectors together. The modes nearest Γ also stand for the longer waves that the mesh misses, so their shares, and those of the lowest frequencies, depend on the mesh.", "Tunnelling between branches is in the conductivity, and is left out of the shares of the heat and of the medians.", "Hydrogen's zero-point motion is large, and its effect on the force constants is left out. In our test, r²SCAN gave LiH 1.5 times its measured conductivity, and NaH 3 times a pressed pellet's.", "An element's sites are numbered in the order in which the structure lists them.", "The heat capacity and the diffusivity too are the vibrations' alone.", "Wavevectors q are in the reciprocal axes of the conventional cell.", "The remaining notes are on the crystal's structure and ground state.", "r²SCAN can choose the wrong magnetic order, or give one to a crystal that really has none."], "caution": "The crystal's structure or ground state is in some doubt; see the notes after the results.", "structure": {"cell": {"a": 5.81, "b": 7.35, "c": 9.311}, "sites": [["Ca", "4a", 0.0212, 0.1335, 0.1772], ["Cu", "4a", 0.2509, 0.2542, 0.499], ["H", "4a", -0.0146, 0.4915, 0.0185], ["As", "4a", 0.0157, 0.6178, 0.6661], ["O", "4a", 0.0036, 0.11, 0.4322], ["O", "4a", 0.0038, 0.9371, 0.9533], ["O", "4a", 0.0881, 0.7907, 0.5554], ["O", "4a", 0.2363, 0.1387, 0.7464], ["O", "4a", 0.2437, 0.5995, 0.7776]], "relaxed_in": "r²SCAN", "starting_structure": "a measured one from the Crystallography Open Database"}, "values": {"conductivity_W_per_m_K": 2.9, "conductivity_by_axis_W_per_m_K": {"a": 3.6, "b": 3.0, "c": 2.1}, "isotopically_pure_conductivity_W_per_m_K": 2.9, "conductivity_in_100_nm_grains_W_per_m_K": 2.3, "conductivity_by_axis_within_one_100_nm_grain_W_per_m_K": {"a": 2.9, "b": 2.4, "c": 1.7}, "frequency_below_which_heat_is_carried_in_100_nm_grains_cm-1": {"50%": 67, "90%": 152}, "percent_of_heat_by_the_lowest_three_branches_in_100_nm_grains": 71, "lattice_thermal_diffusivity_mm2_per_s": 1.1, "isochoric_heat_capacity_MJ_per_m3_K": 2.6, "heat_carriers": {"median_free_path_nm": 20, "median_speed_km_per_s": 3.0, "median_lifetime_ps": 6.5, "percent_of_heat_capacity_that_carries_half_the_heat": 0.62}, "frequency_below_which_heat_is_carried_cm-1": {"50%": 62, "90%": 129}, "percent_of_heat_by_frequency_cm-1": {"0 to 50": 35, "50 to 75": 34, "75 to 100": 16, "100 to 125": 5, "125 to 150": 3, "150 to 175": 2, "175 to 200": 1, "200 to 225": 1, "over 225": 4}, "percent_of_heat_by_branch": {"1": 23, "2": 30, "3": 24, "4": 4, "5": 3, "6": 1, "7 to 108": 15}, "modes_that_carry_the_most_heat": [{"branch": 2, "at": "q = (1/7, 1/5, 0)", "equivalent_wavevectors": 4, "frequency_cm-1": 45, "speed_km_per_s": 3.4, "lifetime_ps": 32, "percent_of_heat": 6.1}, {"branch": 2, "at": "q = (1/7, 1/5, 1/5)", "equivalent_wavevectors": 8, "frequency_cm-1": 50, "speed_km_per_s": 3.4, "lifetime_ps": 16, "percent_of_heat": 5.3}, {"branch": 3, "at": "q = (0, 1/5, 0)", "equivalent_wavevectors": 2, "frequency_cm-1": 54, "speed_km_per_s": 5.7, "lifetime_ps": 12, "percent_of_heat": 4.0}, {"branch": 3, "at": "q = (1/7, 0, 1/5)", "equivalent_wavevectors": 4, "frequency_cm-1": 65, "speed_km_per_s": 5.8, "lifetime_ps": 7.2, "percent_of_heat": 3.6}, {"branch": 3, "at": "q = (1/7, 0, 0)", "equivalent_wavevectors": 2, "frequency_cm-1": 55, "speed_km_per_s": 6.5, "lifetime_ps": 9.2, "percent_of_heat": 3.5}, {"branch": 3, "at": "q = (0, 1/5, 1/5)", "equivalent_wavevectors": 4, "frequency_cm-1": 64, "speed_km_per_s": 5.1, "lifetime_ps": 7.5, "percent_of_heat": 3.1}, {"branch": 1, "at": "q = (1/7, 0, 0)", "equivalent_wavevectors": 2, "frequency_cm-1": 26, "speed_km_per_s": 3.1, "lifetime_ps": 25, "percent_of_heat": 2.2}, {"branch": 3, "at": "q = (1/7, 1/5, 1/5)", "equivalent_wavevectors": 8, "frequency_cm-1": 79, "speed_km_per_s": 4.7, "lifetime_ps": 3.6, "percent_of_heat": 2.2}], "heat_capacity_weighted_anharmonic_linewidth_percent_of_frequency": 2.9, "cubic_forces_at_classical_thermal_displacements_percent_of_harmonic": 18, "four_phonon_percent_of_heat_carrying_phonons_scattering": 8, "tunnelling_percent_of_conductivity": 17}, "ground_state": {"method": "r²SCAN", "program": "dft", "energy_above_hull_meV_per_atom": 0, "magnetic_order": "antiferromagnetic"}, "notes_on_the_results": {"notes": ["The forces are those of the antiferromagnetic state that was calculated, at 0 K. Its spins then have less symmetry than the crystal, so the fit averages the force constants over their domains, and misses the harmonic forces by 0.4%. Heat that the spins carry is left out, and so is their scattering of phonons. That scattering would lower the lattice's part, above all where the spins are disordered. In our test at 300 K, MnF₂, MnO and MnTe, and NiO and Fe₂O₃ with a U, came out at 0.7 to 1.4 times their measured conductivities, but Cr₂O₃ at 3.4 times.", "The conductivity would be 8% higher without four-phonon scattering, and unchanged in the relaxation-time approximation.", "Our own correction for the longest sound waves, which phono3py's mesh samples poorly, gives 15% of the conductivity.", "The grains' walls are taken to scatter every phonon. The conductivity in grains includes 0.48 W/(m K) of tunnelling, which was calculated again with the walls' scattering added to the modes' widths. The values by axis within one grain include tunnelling.", "Tunnelling isn't calculated again for the mean values without four-phonon scattering and with one isotope of each element, but is held at 0.48 W/(m K).", "By the fitted force constants, the lowest optical mode at Γ is 87 cm⁻¹, with 45% of its kinetic energy on Cu, 28% on O (12% on O3), 16% on As and 11% on Ca; and the lowest mode of the waves that double the cell, at q = (0, 0, 1/2), is 51 cm⁻¹, with 30% of its kinetic energy on O, 28% on As, 27% on Cu and 15% on Ca. A mode can be low because its atoms are heavy, so these shares needn't show which atom is held most loosely.", "A separate calculation of its harmonic spectrum, by frozen waves, found no imaginary mode at its own wavevectors.", "The remaining notes are on the crystal's structure and ground state.", "Without a U, the gap in r²SCAN of a compound with moments on an open d shell can be several times too narrow."]}, "run_times": {"this_property": ["Drawing of randomly displaced supercells: 9 s on 4 vCPUs (AMD EPYC).", "r²SCAN single point, 40 runs (spin-polarised): from 42 s (216 atoms, 3 k-points) to 13 min (360 atoms, 2×2×2 k-mesh) on 16 vCPUs, summing to 2.5 h.", "PBEsol+U single point, 3 runs (72 atoms, spin-polarised): from 14 s (18 k-points) to 93 s (48 k-points) on 16 vCPUs, summing to 2.5 min.", "PBEsol+U search for the lowest filling of the orbitals (72 atoms, 6 k-points, spin-polarised, light settings): 8.3 min on 4 vCPUs (Intel Xeon).", "PBEsol+U relaxation (72 atoms, 18 k-points, spin-polarised, 6 steps): 93 s on 16 vCPUs (Intel Xeon).", "PBEsol+U single point with band energies, 2 runs (72 atoms, 48 k-points, spin-polarised): 33 s (bands at 6 k-points) and 1.7 min (bands at 59 k-points) on 16 vCPUs (AMD EPYC).", "PBEsol+U DFPT permittivity and Born charges with their ground state (72 atoms, 24 k-points, further k-points of its own for the field's response, spin-polarised): 15 min on 16 vCPUs (Intel Xeon).", "phono3py and FourPhonon, phonon Boltzmann transport with three-phonon scattering and randomly sampled four-phonon processes, after a fit of force constants to given forces (36 atoms, 175 three-phonon q-points): 11 min on 16 vCPUs (AMD EPYC).", "Together these used 49 vCPU-hours."]}}